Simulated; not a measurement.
{"formula": "SrEuAuSb", "space_group": "F-43m", "property": "orbital make-up of the electronic states", "method": {"name": "r²SCAN+rVV10, with Löwdin's projections of the states", "program": "our DFT code", "known_error": "In our tests on 61 crystals, our DFT code and VASP agreed within 0.05 eV on a centre and 1 point on a share nine times in ten, but another choice of orbitals often changes a share by 10 to 60% of itself, and typically moves a centre by 0.1 eV, or by 0.3 for an early metal's d and 0.7 for a metal's p."}, "notes": ["Our DFT code projects the states on free atoms' orbitals, made orthogonal by Löwdin's method, and our own script averages over energy, so counts and shares are approximate.", "A shell's centre is the mean energy of the middle 80% of its filled states, over all its element's atoms, and its marks are the means around their 10% and 90% points. Its count includes its share of the bonds, so a formally empty shell has one too.", "Energies are from the valence-band top, and states are counted down to −12 eV, or −17 for Eu 5d, Sb 5s and Sb 5p. A shell may have gaps between its marks, so its centre is a mean and needn't be a level. Weight in a distant band can pull a mark far out, and the centre too.", "The shares of the highest filled and the lowest empty state are means over any states that are degenerate with them. Those within 0.3 eV can differ, since a flatter band nearby can outweigh that state.", "The rest of the states lies in shells that aren't named, such as most elements' outer s, or in no orbital, as between the atoms. Most metals' empty p shells aren't projected on, so their neighbours' counts and shares take in part of that weight.", "The empty d shell of Sr is projected on for the shares, and not for the counts.", "The d shells of Sr and Eu are wide enough to take in part of the neighbours' states, so their weight in the filled states can be too high.", "The remaining notes are on the crystal's structure and ground state.", "r²SCAN can make the volume of a compound of divalent Eu 5% too small.", "r²SCAN puts europium's filled 4f states too high, so the real gap may be much wider than r²SCAN's.", "The ground state's two gaps alone don't show whether spin–orbit coupling has inverted the bands.", "r²SCAN+rVV10 can choose the wrong magnetic order, or give one to a crystal that really has none."], "structure": {"cell": {"a": 7.739}, "sites": [["Sr", "4a", 0, 0, 0], ["Eu", "4b", 0.5, 0.5, 0.5], ["Au", "4c", 0.25, 0.25, 0.25], ["Sb", "4d", 0.75, 0.75, 0.75]], "relaxed_in": "r²SCAN+rVV10", "starting_structure": "a calculated one from the Alexandria database"}, "values": {"filled_shells": {"Eu 5d": {"electrons_per_atom": 1.6, "centre_eV": null, "lower_mark_eV": null, "upper_mark_eV": -1.3}, "Eu 4f": {"electrons_per_atom": 6.9, "centre_eV": -0.41, "lower_mark_eV": -0.5, "upper_mark_eV": -0.3}, "Au 5d": {"electrons_per_atom": 9.8, "centre_eV": -4.52, "lower_mark_eV": -4.7, "upper_mark_eV": -4.1}, "Sb 5s": {"electrons_per_atom": 1.6, "centre_eV": -9.34, "lower_mark_eV": -9.6, "upper_mark_eV": -7.9}, "Sb 5p": {"electrons_per_atom": 4.2, "centre_eV": -2.32, "lower_mark_eV": -4.4, "upper_mark_eV": -1.4}}, "shares_within_0.3_eV_of_the_valence_band_top_percent": {"Eu 4f": 76, "Sb 5p": 6, "Sr 4d": 5, "Eu 5d": 4, "Au 5d": 1, "Sb 5s": 1, "the rest": 6}, "shares_within_0.3_eV_of_the_conduction_band_bottom_percent": {"Eu 5d": 41, "Sr 4d": 30, "Eu 4f": 7, "Sb 5p": 5, "Sb 5s": 4, "Au 5d": 1, "the rest": 12}, "shares_of_the_highest_filled_state_percent": {"Eu 4f": 57, "Sb 5p": 21, "Sr 4d": 4, "Eu 5d": 2, "Sb 5s": 2, "Au 5d": 1, "the rest": 14}, "shares_of_the_lowest_empty_state_percent": {"Eu 5d": 33, "Sr 4d": 25, "Eu 4f": 17, "Sb 5s": 12, "Au 5d": 1, "the rest": 11}, "other_spins_edge_below_the_valence_band_top_eV": 0.5, "other_spins_edge_above_the_conduction_band_bottom_eV": 0.2, "top_and_bottom_have_opposite_spins": false}, "ground_state": {"method": "r²SCAN+rVV10", "program": "our DFT code", "energy_above_hull_meV_per_atom": 41, "magnetic_order": "ferromagnetic"}, "notes_on_the_results": {"notes": ["Part of Eu 5d lies far down, among the s bands, which pull its lower mark down to −7.8 eV, and can pull its centre too, which comes out at −3.30 eV, so neither is given as a value.", "These states are calculated without spin–orbit coupling, which would split Au 5d, Eu 4f and Sb 5p, and could mix or swap the make-up of the band edges."]}, "run_times": {"this_property": ["Our DFT code, r²SCAN+rVV10 single point with density of states, 2 runs (4 atoms, 7×7×7 k-mesh, 13×13×13 k-mesh for the density of states, spin-polarised): 17 to 21 s each on 16 vCPUs.", "Of these, the runs added for the analysis of the shells (methods run: r²SCAN+rVV10) used 5.6 vCPU-minutes.", "Of these, the runs added for the analysis of the band edges (methods run: r²SCAN+rVV10) used 4.5 vCPU-minutes.", "A calculation may also rest on runs that weren't added for it."]}}